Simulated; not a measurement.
{"property": "capture of carriers at a defect's level", "host": "β-Ga₂O₃", "formula": "Ga2O3", "space_group": "C2/m", "defect": "In on a site of Ga next to an interstitial Ga", "symbol": "In_Ga–Ga_i", "level": "(+2/+1)", "lies_on": "site 2 of Ga's 2 kinds (6 O at a mean 2.00 Å in the crystal)", "series": ["Capture at the levels of In_Ga–Ga_i in β-Ga₂O₃", "Capture at the (+2/+1) level of In_Ga in β-Ga₂O₃, alone and with a neighbouring defect", "Capture at the (+2/+1) level of Ga_i in β-Ga₂O₃, alone and with a neighbouring defect"], "method": "Every value is calculated by DFT, and not measured, in our plane-wave PAW DFT code. Each is under its method's name: the screened hybrid HSE06; DD-r²SCAN, which is r²SCAN with a share of 1/ε∞ = 0.265 of unscreened exact exchange; the middle-range hybrid HISS; or plain r²SCAN, whose gap is too narrow. The cell has 170 sites, on r²SCAN's lattice, with one mean-value k-point and smooth cutoffs centred on 510 eV (HSE06 and HISS) and 540 eV (DD-r²SCAN and r²SCAN). Each charge's start came from a search of many sites, shapes and spins in r²SCAN and HSE06, on an earlier build. HSE06 relaxed those starts. To find two states that a downhill path joins, one charge's structure is then given the other charge and relaxed. Each method relaxed both states at those spins, and followed each along the line through the minima, with closed shells kept unpolarised. Lower electronic states were searched for at both minima's structures, and not at the other points. The points take a looser SCF tolerance than the default, which moved a test's energy by under 0.2 meV. Where the carrier leaves its orbital on the defect, the difference of the two curves is extended as a straight line. Levels have Kumagai and Oba's correction (Phys. Rev. B 89, 195205), and count from that method's own band edges. The ions beyond the cell are added, as a second vibration that a point charge displaces, to the relaxation energies, Huang–Rhys factors, light, barriers and cross-sections. Cross-sections follow Alkauskas, Yan and Van de Walle (Phys. Rev. B 90, 075202), on each method's anharmonic curves. All take HSE06's electron–phonon coupling with the bands within 26 meV of the edge, uncorrected for the cell's charge, and a point charge's Sommerfeld factor at HSE06's harmonic mean mass. That analysis is by our own code. There is no spin–orbit coupling, dispersion term, vibrational entropy or narrowing of the gap by vibrations.", "lab_check": {"result": "This kind missed most of the marks that were set before it was compared with measurements. Only its levels passed. The figures are HSE06's, mostly for Si, Ge and GaN, and no gate oxide or silicon nitride was checked.", "levels": "Passed in HSE06 and DD-r²SCAN, and missed in the other two. 55 of 57 were found, and missed by 0.13 eV on average (10% of the gap), and by up to 0.67. DD-r²SCAN's missed by 0.13, HISS's by 0.18 and r²SCAN's by 0.28. Differences within a host missed by 0.14 eV, which is 90% of their mean size, though those over 0.2 eV had the right sign in 93% of pairs. The only three in oxides (Ga₂O₃ and ZnO) were all about 0.4 eV too shallow (34 to 71% of their depth). HSE06's gaps of GaN and AlN are 8% too narrow, and the other hybrids' 5 to 16% too wide. Oxides' gaps may be further off.", "relaxation_energies": "Missed. 20 were too large by 0.17 eV on average (53% of the measured mean), as an offset and not a factor, and the other hybrids' were larger still. In GaN about 0.07 eV of that comes from how the measured ones are defined. Changes within a host were good to 28%, and those over 0.1 eV had the right sign in 96% of pairs. Ten phonon energies were 37% too low, largely as they leave out the ions beyond the cell.", "light": "Missed. All 16 energies were too low, by 0.45 eV on average (17%; DD-r²SCAN's missed by 12% and HISS's by 11%) and by up to 1.3 in ZnO, though changes over 0.2 eV within a host all had the right sign. Ten widths in GaN were within 11% on average, but their order was unreliable.", "cross_sections": "Missed badly. 30 of 44 got a value. The 16 that release under three times their relaxation energy were off by a median factor of 10, and by up to 10⁵. The other 14 were off by a median factor of about 6,000, and by up to 10¹⁰ or more, nearly all too low, as were all 7 at attractive centres.", "barriers": "Missed. The cross-sections' own had a value for only 11, which missed by 0.02 eV on average, or as much as their size. Of the 16 classical barriers on the curves, 8 were under 0.1 eV, and the rest were 0.12 to 2.3 eV. So a high barrier or a small cross-section here doesn't show that the real capture is slow."}, "known_error": "A random sample, of 69 levels of 25 defects, was repeated in HSE06 in a cell about twice as large, at one k-point. In gaps over 2 eV the levels moved by 0.3% of the gap on average, the relaxation energies by 1.5% of their mean and the barriers by 5% of theirs. In narrower gaps those were 1.3%, 7% and 27%, the last mostly in a few cases. Cross-sections typically moved under twofold, but at worst by over 10⁵ (in Ge). By the later, fuller set of those repeats, about one in nine distances between the minima, and one in seven Huang–Rhys factors, moved by 10% or more. Searching 26 crossings in all coordinates changed their barriers by about 20% of their mean, and lowered 5 by over 0.1 eV. In a small cell, VASP's HSE06 repeated 172 sums of the two relaxation energies to 0.3% of their mean in the wider gaps, and to 0.5% in the narrower. In one more it ended in another electronic state, and was 55% higher. A barrier that rests on an extended curve is rough. Searching 61 defects again, with three times the random moves, found a lower state at 7 of their 183 stable charges (4%).", "definitions": "Q is the mass-weighted distance along the straight line from the higher charge's minimum (x = 0) to the lower's (x = 1). A charge's relaxation energy is its energy at the other's structure above its own minimum. Its phonon energy is from the cell's curvature along Q about that minimum, and its Huang–Rhys factor counts the phonons in its relaxation. A barrier on the curves is the least classical energy at which the two states meet, with the carrier at its band's edge. Tunnelling or a crossing off the line can make a real activation energy far lower, and a repulsive centre's field adds to it. Marcus's is (released − λ)²/4λ, for the mean relaxation energy λ, where the two are within twofold. A capture is inverted if it releases more than the final charge's relaxation energy. Light's energies are vertical ones, between the level and that band's edge. They're given where they lie in the gap and both charges keep the carrier on the defect, and don't show that it glows. A width is at half height, for a Gaussian. It takes one vibration along the line for all those in the cell, and so is narrower than they would give wherever soft and stiff ones both take part. A cross-section is for direct capture by many phonons alone, into one final structure, and is the coefficient over √(3kT/m), with the density-of-states mass. It leaves out capture through excited or hydrogen-like states, other vibrations, Auger capture and light, so a real one can be far larger. The carrier is taken to be in its band, though many oxides trap holes by themselves. A host's atom between the sites, with an empty site beside it, has sometimes just swung aside by about 1 Å, with its bonds whole. A small v is a vacancy.", "notes_with_values_in_HSE06_unless_they_name_another_method": ["In this host HSE06 traps a hole with no defect, about 0.24 eV from its band's edge. So a defect binds one only by as much as its level is deeper than that.", "Some of these results are doubtful; see the notes after them."], "band_gap_eV": {"HSE06": 4.21, "DD-r²SCAN": 5.54, "HISS": 5.39, "r²SCAN": 3.02}, "level_above_valence_band_eV": {"HSE06": 3.41, "DD-r²SCAN": 4.2, "HISS": 4.11, "r²SCAN": 2.54}, "distance_between_the_minima_u½Å": {"HSE06": 4.14, "DD-r²SCAN": 4.61, "HISS": 4.81, "r²SCAN": 3.45}, "longest_move_of_an_atom_Å": {"HSE06": 0.35, "DD-r²SCAN": 0.4, "HISS": 0.41, "r²SCAN": 0.28}, "part_of_each_relaxation_energy_from_ions_beyond_the_cell_eV": 0.3, "states": [{"charge": 2, "net_spin_μB": 1, "structure_in_HSE06": "One Ga lies between the sites, with 4 O at 1.83 to 2.01 Å and 1 Ga at 2.52 Å. One In lies on a 6-fold site of Ga, with 6 O at 2.08 to 2.21 Å. One Ga lies between the sites, with 4 O at 1.82 to 2.15 Å and 1 Ga at 2.52 Å.", "relaxation_energy_eV": {"HSE06": 1.41, "DD-r²SCAN": 1.54, "HISS": 1.61, "r²SCAN": 1.21}, "phonon_energy_meV": {"HSE06": 25, "DD-r²SCAN": 26, "HISS": 26, "r²SCAN": 24}, "Huang_Rhys_factor": {"HSE06": 48.0, "DD-r²SCAN": 51.0, "HISS": 54.0, "r²SCAN": 41.0}}, {"charge": 1, "net_spin_μB": 0, "structure_in_HSE06": "One Ga lies between the sites, with 3 O at 1.87 to 1.93 Å and 1 Ga at 2.25 Å. One In lies on a 6-fold site of Ga, with 6 O at 2.09 to 2.22 Å. One Ga lies between the sites, with 4 O at 1.86 to 2.09 Å and 1 Ga at 2.25 Å. A 6-fold site of Ga is empty, 1.09 Å from the Ga, 3.00 Å from the In and 1.17 Å from the Ga.", "relaxation_is_a_rough_one_from_an_extended_curve_in": "HSE06 and r²SCAN", "relaxation_energy_eV": {"HSE06": 1.02, "DD-r²SCAN": 1.19, "HISS": 1.34, "r²SCAN": 0.95}, "phonon_energy_meV": {"HSE06": 26, "DD-r²SCAN": 26, "HISS": 26, "r²SCAN": 26}, "Huang_Rhys_factor": {"HSE06": 32.0, "DD-r²SCAN": 38.0, "HISS": 44.0, "r²SCAN": 29.0}}], "electron_capture": {"reaction": "In_Ga–Ga_i(+2) + e⁻ → In_Ga–Ga_i(+1)", "centre": "attractive", "energy_released_eV": {"HSE06": 0.8, "DD-r²SCAN": 1.34, "HISS": 1.28, "r²SCAN": 0.48}, "barrier_rests_on_an_extended_curve_in": "HSE06, DD-r²SCAN and r²SCAN", "barrier_on_the_curves_eV": {"HSE06": 0.02, "DD-r²SCAN": 0.01, "HISS": 0.0, "r²SCAN": 0.06}, "Marcus's_barrier_eV": {"HSE06": 0.04, "DD-r²SCAN": 0.0, "HISS": 0.01, "r²SCAN": 0.08}, "emitted_light_eV": {"DD-r²SCAN": 0.16}, "absorbed_light_that_frees_the_carrier_eV": {"HSE06": 2.2, "DD-r²SCAN": 2.88, "HISS": 2.9, "r²SCAN": 1.69}, "doubts_on_the_cross_section": "A value over 1.6e-13 cm² passes what s-wave scattering allows at 300 K, so it only shows that the capture is very fast.", "direct_multiphonon_cross_section_at_300_K_cm²": {"HSE06": 5e-12, "DD-r²SCAN": 8.6e-12, "HISS": 1.3e-11, "r²SCAN": 5e-13}, "its_range_among_the_hybrids_in_decades": 0.4, "in_HSE06": {"coupling_eV_per_u½Å": 0.16, "coupling_taken_at": "In_Ga–Ga_i(+1)", "Sommerfeld_factor_at_300_K": 15.0, "coefficient_at_300_K_cm³_per_s": 0.00011, "cross_section_cm²": {"150 K": 1e-11, "450 K": 3.2e-12}, "its_activation_energy_near_300_K_eV": -0.03}}, "hole_capture": {"reaction": "In_Ga–Ga_i(+1) + h⁺ → In_Ga–Ga_i(+2)", "centre": "repulsive", "energy_released_eV": {"HSE06": 3.41, "DD-r²SCAN": 4.2, "HISS": 4.11, "r²SCAN": 2.54}, "Marcus's_barrier_eV": {"HSE06": 0.99, "DD-r²SCAN": 1.48, "HISS": 1.17, "r²SCAN": 0.49}, "emitted_light_eV": {"HSE06": 2.01, "DD-r²SCAN": 2.66, "HISS": 2.49, "r²SCAN": 1.33}, "its_width_at_0_K_eV": {"HSE06": 0.52, "DD-r²SCAN": 0.51, "HISS": 0.52, "r²SCAN": 0.52}, "absorbed_light_that_frees_the_carrier_eV": {"DD-r²SCAN": 5.39}, "doubts_on_the_cross_section": "A point charge overstates the repulsion of so heavy or weakly screened a carrier.", "direct_multiphonon_cross_section_at_300_K_cm²": {"HSE06": "under 1e-24", "DD-r²SCAN": "under 1e-24", "HISS": "under 1e-24", "r²SCAN": "under 1e-24"}, "in_HSE06": {"coupling_eV_per_u½Å": 0.0081, "coupling_taken_at": "In_Ga–Ga_i(+1)", "Sommerfeld_factor_at_300_K": 1.4e-05}}, "agreement_between_methods": {"the_level_lies": {"in the gap's upper half": "HSE06, DD-r²SCAN, HISS and r²SCAN"}, "the_lower_barrier_on_the_curves_is": {"the electron's": "HSE06, DD-r²SCAN, HISS and r²SCAN"}, "the_electron's_capture_is": {"not inverted": "HSE06, HISS and r²SCAN", "inverted": "DD-r²SCAN"}, "the_hole's_capture_is": {"inverted": "HSE06, DD-r²SCAN, HISS and r²SCAN"}, "range_of_λ_among_the_hybrids_as_percent_of_its_mean": 19}, "atoms_in_HSE06": {"orbital_that_takes_the_carrier": "By Löwdin's projections at x = 0.5 and one k-point, which can make like atoms differ, it has 24% on Ga2 (mostly s), 17% on Ga1 (mostly p), 8% on O2 (mostly p), 7% on O3 (mostly p), 6% on O5 (mostly p) and 6% on O1 (mostly p), and 6% on the half of the atoms that is furthest from the defect.", "bonds_and_near_distances_that_change_most_Å_from_+2_to_+1": ["O7–Ga1 2.009 → 2.497", "Ga1–Ga2 2.517 → 2.253", "Ga4–O7 2.148 → 2.010", "O4–Ga2 1.889 → 1.993", "O7–Ga3 2.088 → 1.987", "O5–Ga2 1.893 → 1.992"], "columns": "atom | place at x = 0, in Å from the defect's middle | move to x = 1, in Å | moments at x = 0 and 1, in μB | Bader charges likewise", "nearest_atoms": ["Ga1 | 1.02 0.80 -0.89 | -0.28 -0.04 0.21 | 0.17 0.00 | 1.71 1.41", "In1 | -0.09 -2.30 0.04 | 0.00 0.05 -0.01 | 0.01 0.00 | 2.03 2.01", "Ga2 | -0.86 0.76 0.78 | -0.10 -0.03 0.01 | 0.27 0.00 | 1.57 1.34", "O1 | -2.25 0.73 -0.41 | -0.18 0.00 0.06 | 0.06 0.00 | -1.33 -1.36", "O2 | 0.42 -0.85 -1.40 | 0.21 -0.08 -0.06 | 0.08 0.00 | -1.32 -1.32", "O3 | 0.35 2.46 -1.31 | 0.16 0.05 -0.03 | 0.08 0.00 | -1.32 -1.33", "O4 | -0.28 2.38 1.56 | -0.01 0.04 0.04 | 0.06 0.00 | -1.33 -1.35", "O5 | -0.25 -0.80 1.65 | -0.01 -0.08 0.08 | 0.07 0.00 | -1.33 -1.34", "O6 | 2.08 0.77 0.69 | 0.01 -0.01 0.01 | 0.06 0.00 | -1.35 -1.35", "O7 | 2.63 0.78 -2.09 | 0.08 -0.01 -0.13 | 0.00 0.00 | -1.35 -1.35", "O8 | -2.14 -2.26 -0.33 | -0.01 0.02 0.00 | 0.00 0.00 | -1.33 -1.34", "O9 | 0.32 -3.96 -1.15 | -0.01 0.02 0.01 | 0.00 0.00 | -1.33 -1.33", "O10 | -2.36 0.76 2.33 | 0.00 -0.01 0.02 | 0.00 0.00 | -1.35 -1.35", "O11 | 1.92 -2.25 0.81 | 0.01 -0.02 0.01 | 0.00 0.00 | -1.34 -1.34", "Ga3 | 3.05 2.30 -3.47 | 0.02 -0.02 0.00 | 0.00 0.00 | 2.05 2.05", "Ga4 | 3.04 -0.81 -3.48 | 0.01 0.03 0.02 | 0.00 0.00 | 2.05 2.05"]}, "curves_in_HSE06": {"columns": "x | Q in u½Å | the cell's energy in eV above its own minimum, of In_Ga–Ga_i(+2) | of In_Ga–Ga_i(+1). Brackets mark a point that the curve leaves out, as one charge's electrons are changing their state there or before it, and a dash one that wasn't obtained.", "points": ["-1.03 | -4.26 | 2.709 | (3.471)", "-0.84 | -3.48 | 1.489 | (2.241)", "-0.61 | -2.54 | 0.662 | (1.425)", "-0.35 | -1.45 | 0.184 | (0.962)", "0.00 | 0.00 | 0.000 | (0.648)", "0.25 | 1.04 | 0.074 | 0.455", "0.50 | 2.07 | 0.283 | 0.250", "0.75 | 3.11 | 0.623 | 0.075", "1.00 | 4.14 | 1.110 | 0.000", "1.36 | 5.62 | 2.103 | 0.204", "1.60 | 6.62 | 3.012 | 0.624", "1.87 | 7.75 | 4.282 | 1.418", "2.15 | 8.90 | 5.857 | 2.615"]}, "host_crystal": {"primitive_cell_Å": ["0.0000 3.0398 0.0000", "-1.3888 0.0000 5.6410", "6.1283 -1.5199 0.0022"], "supercell_matrix": [[-2, -2, -1], [-4, 1, 0], [1, -1, -2]], "nearest_image_Å": 12.6, "means_over_directions_in_r²SCAN": {"optical_permittivity": 3.78, "static_permittivity": 11.0, "mean_longitudinal_optical_phonon_meV": 80}, "masses_of_one_band_and_valley_in_HSE06": {"electron": {"density_of_states": 0.27, "harmonic_mean": 0.27}, "hole": {"density_of_states": 3.7, "harmonic_mean": 3.6}}}, "notes_on_the_results": {"notes_with_values_in_HSE06_unless_they_name_another_method": ["This In_Ga–Ga_i(+2) lies 0.03 eV above the lowest that was found at that charge. The level between the two charges' lowest states is at 3.44 eV from the valence band's edge.", "In_Ga–Ga_i(+2) is never the lowest charge (a negative U), by at least 0.11 eV: +3 and +1 are equal at 3.55 eV from the valence band's edge."]}, "run_times": ["HSE06 relaxation and search for lower electronic states in our DFT code, 3 runs (171 atoms): 20 to 28 s each on one H100.", "HSE06 in our DFT code: both charges' relaxations, the points of both curves, and the searches for lower electronic states (171 atoms): 196 s on one H100.", "HSE06 relaxation of the perfect supercell, and band edges in the primitive cell, in our DFT code (170 atoms): 19 s on one H200.", "HSE06 electron–phonon couplings with the band edges in our DFT code (171 atoms): 166 s on one H100.", "DD-r²SCAN in our DFT code: both charges' relaxations, the points of both curves, and the searches for lower electronic states (171 atoms): 303 s on one H100.", "DD-r²SCAN relaxation of the perfect supercell, and band edges in the primitive cell, in our DFT code (170 atoms): 17 s on one H200.", "HISS in our DFT code: both charges' relaxations, the points of both curves, and the searches for lower electronic states (171 atoms): 294 s on one H100.", "HISS relaxation of the perfect supercell, and band edges in the primitive cell, in our DFT code (170 atoms): 51 s on one H200.", "r²SCAN in our DFT code: both charges' relaxations, the points of both curves, and the searches for lower electronic states (171 atoms): 1,051 s on 32 vCPUs (Intel Xeon 6975P-C).", "r²SCAN relaxation of the perfect supercell, and band edges in the primitive cell, in our DFT code (170 atoms): 20 s on 32 vCPUs (AMD EPYC)."]}